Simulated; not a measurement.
{"formula": "GeSi", "space_group": "F-43m", "property": "point defect", "of": {"defect": "Cu on Si's site"}, "method": {"name": "HSE06 supercell at one k-point, with the atoms relaxed from where r²SCAN left them after a search in PBEsol, and corrected for its size, with r²SCAN's changes of energy in a larger supercell of 128 atoms", "program": "VASP 6.6.1, with our DFT code for the band gap and the permittivities, our DFT code for the step to the valence-band top, and pydefect 0.10.1 for the correction", "known_error": "Twelve levels of V to Ni in five semiconductors, none an oxide or halide, lay 0.2 eV too near the valence band on average and up to 0.75; it binds localised holes less deeply than our study in r²SCAN, by up to 2 eV in the widest gaps; those tests had no larger supercell and no relaxation in the hybrid. This method failed a later check on 3d metals on a host atom's site, though it would have passed without the cases in Ge. It missed 10 of 29 measured levels, and we allowed at most a fifth. With each missed one put at a band edge, it was off by 22% of the gap on average, and a guess of mid-gap by 22%. That leaves out 16 more, which it hadn't settled or hadn't been run for. Of the 14 in hosts other than Ge it missed 1, and was off by 9%, against that guess's 22%. Any check of this hybrid's levels against measurement, here or in the notes, used r²SCAN's step from the supercell's highest filled level to the valence-band top. None was repeated with the hybrid's own step, which is used here. That step is calculated in our DFT code, and is taken to be the same in VASP."}, "notes": ["Each charge's spin was chosen at a k-point that splits degenerate levels, and in PBEsol unless another came close there, so a higher one may be the true one. Only the nearest neighbours are listed, so longer bonds may be left out."], "caution": "Some of these results are doubtful; see the notes after them.", "structure": {"cell": {"a": 5.545}, "sites": [["Ge", "4a", 0, 0, 0], ["Si", "4c", 0.25, 0.25, 0.25]], "relaxed_in": "r²SCAN", "starting_structure": "a calculated one from the Materials Project"}, "values": {"host_band_gap_eV": 1.1, "stable_charges": null, "transition_levels": [{"charges": "+1/0", "above_valence_band_eV": null, "below_conduction_band_eV": null}, {"charges": "0/-1", "above_valence_band_eV": 0.35, "below_conduction_band_eV": 0.75}, {"charges": "-1/-2", "above_valence_band_eV": 0.8, "below_conduction_band_eV": 0.29}], "capture_of_a_carrier": {"charge_before": 0, "captures": "electron", "zero_phonon_line_eV": 0.75, "relaxation_energy_eV": 0.17, "mean_phonon_energy_meV": 30, "huang_rhys_factor": null, "classical_barrier_to_nonradiative_capture_eV": null, "emission_peak_if_radiative_eV": 0.57, "emission_width_at_300_K_eV": 0.23}}, "ground_state": {"method": "r²SCAN", "program": "our DFT code", "energy_above_hull_meV_per_atom": 13, "magnetic_order": "none"}, "notes_on_the_results": {"notes": ["Charges from +1 to −3 were calculated, in a supercell of 54 atoms whose images lie 11.8 Å apart. There, at one mean-value k-point, away from Γ, VASP relaxed 14 defect structures with PBEsol, and then, with r²SCAN, the best at each charge that the defect held. A relaxation stops, often at its first step in the second functional, once it is predicted to gain under 4 meV more in the first or 8 meV in the second, and that gain is counted. One that runs out of steps may have up to 50 meV left. The size correction (after Kumagai and Oba) uses a static permittivity of 13.0.", "VASP then relaxed the perfect cell and six of the defect's structures in HSE06, on the same lattice. The perfect cell's atoms hardly moved. The valence-band top is the perfect cell's highest level, moved by HSE06's own step from its k-point to the true top, and the gap of 1.1 eV is HSE06's by our DFT code. The step from the perfect cell's highest filled level to the valence-band top is 0.26 eV, by two HSE06 runs in our DFT code on r²SCAN's structures: the perfect supercell at its one k-point, and the crystal's own cell on a k-mesh. Having only one k-point shifts that level, usually downwards through the exact exchange, and counting the step from it cancels that error.", "With r²SCAN, VASP also relaxed the states that are stable or nearly so in a larger supercell, of 128 atoms whose images lie 15.7 Å apart, and corrected them likewise. That changed their energies by +0.22 eV at 0, +0.22 eV at −1, +0.09 eV at −2 and −0.06 eV at −3. HSE06 wasn't run in that cell, and its energies at those charges are given the same changes. A still larger cell might move a level by up to as much again, either way.", "The charge +1 wasn't run in the larger supercell, and so has no change. With the nearest other charge's change instead, some of the results would differ. That leaves the list of stable charges and the level (+1/0) unsettled.", "As the Fermi level rises through the gap, the defect's charge seems to go from +1 to 0, then −1, then −2. (+1/0) isn't settled, and came out 0.27 eV above the valence-band top and 0.83 eV below the conduction-band bottom. (0/−1) lies 0.35 eV above the valence-band top and 0.75 eV below the conduction-band bottom. (−1/−2) lies 0.80 eV above the valence-band top and 0.29 eV below the conduction-band bottom.", "Counting from the valence-band top, the study from r²SCAN's energies, in the same gap, has (0/−1) at 0.38 eV; (−1/−2) at 0.87 eV. That study's energy at a charge of 0 isn't plain r²SCAN's, whose self-interaction tends to spread a carrier. The trapped hole's energy is taken from its orbital, as calculated in the same structure without that carrier.", "At a charge of −2, with one unpaired electron and 62% of the atoms' spin on one Cu and two Ge, it has 4 Ge at 2.29 to 2.33 Å, where Si had 4 Ge at 2.40 Å. At a charge of −1, it has 4 Ge at 2.29 to 2.37 Å, where Si had 4 Ge at 2.40 Å. At a charge of 0, with one unpaired electron and 59% of the atoms' spin on one Cu and three Ge, it has 4 Ge at 2.31 to 2.44 Å, where Si had 4 Ge at 2.40 Å. At a charge of +1, it has 4 Ge at 2.34 to 2.52 Å, where Si had 4 Ge at 2.40 Å.", "The defect's own relaxation in HSE06 gained 0.07 eV at +1, 0.02 eV at 0, 0.02 eV at −1, 0.01 eV at −2 and 0.01 eV at −3. With self-interaction taken out, the study in r²SCAN traps a hole 0.38 eV from the valence-band top, at a charge of 0. Methods can differ by half an eV or more on such a carrier, even on one structure.", "At a charge of 0 the defect can capture an electron from the conduction-band bottom, which frees 0.75 eV. The atoms then move, by 2.3 amu^½ Å in mass-weighted distance, and give 0.17 eV to phonons, so the emission peaks at 0.57 eV. By the forces that set off that motion, the phonons' mean energy is 30 meV. That makes the band 0.17 eV wide at half its height in the cold, and 0.23 eV at 300 K. The classical barrier to capture and the Huang–Rhys factor are too sensitive to the small forces that were left on the initial structure to be given. Any error in HSE06's gap passes into these energies. Stiff modes rule the phonons' mean energy, so a Huang–Rhys factor made from it would be a lower bound. This isn't the light of a transition within Cu's own d or f shells, which wasn't calculated. In our one test, HSE06 put the emission of C in GaN 0.6 eV too low.", "Where Cu has a partly filled d or f shell, its levels are less sure, since its starting structures and spins come from semilocal functionals, and a hybrid too can misplace such a shell. That near the conduction-band bottom, and at so high a charge, (−1/−2) may not lie in the gap at all, given the error of the correction for the cell's size.", "No starting structure put a second hole into the first one's distortion, so a state with two may lie lower than any here, which would deepen its level or add one.", "Another form of this crystal is 5 meV per atom lower, so this one may be unstable to a distortion that this supercell can't hold.", "This defect has no settled list of stable charges in HSE06 or DD-RSH-CAM, so the functionals aren't compared on those, or on whether it has donor or acceptor levels. Of the levels that can be compared, (0/−1) differs most: r²SCAN, HSE06 and DD-RSH-CAM put it 35%, 32% and 41% of the way up their gaps, and differ by 9% of the gap. Levels that aren't settled in HSE06 or DD-RSH-CAM are left out of this comparison, and the functionals may differ more on those. These results aren't independent: each hybrid starts from r²SCAN's structures and spins and tries no other charge, and r²SCAN takes HSE06's band edges.", "The remaining notes are on the crystal's structure and ground state.", "At its size, the gap in r²SCAN is typically 20 to 40% too narrow, by our tests, and can be under half the real one."]}, "run_times": {"this_property": ["Our DFT code, r²SCAN single point (2 atoms, 6×6×6 k-mesh): 2 s on 4 vCPUs (AMD EPYC 9R05).", "Our DFT code, HSE06 single point with band energies (2 atoms, 7×7×7 k-mesh, bands at 3 k-points): 6 s on 16 vCPUs (AMD EPYC).", "Our DFT code, r²SCAN single point with band energies (2 atoms, 432 k-points, bands at 4 k-points): 3 s on 4 vCPUs (Intel Xeon 6975P-C).", "Our DFT code, r²SCAN DFPT Γ-point phonons, permittivity and Born charges with their ground state (2 atoms, 7×7×7 k-mesh, 10×10×10 k-mesh for the density and further k-points of its own for the field's response): 12 s on 4 vCPUs (Intel Xeon 6975P-C).", "pydefect, finite-size charge corrections, 32 runs: 2 to 4 s each on 4 vCPUs, summing to 81 s.", "Our DFT code, HSE06 single point of the perfect supercell for the step to the valence-band top (54 atoms, 1 k-point): 18 s on 16 vCPUs (Intel Xeon).", "Our DFT code, HSE06 single point with band edges for the step to the valence-band top (2 atoms, 576 k-points): 9 s on 16 vCPUs (Intel Xeon).", "Its runs, timed or not, include those on the perfect crystal, and the semilocal search for the defect's structures."]}}